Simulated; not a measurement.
{"material": "amorphous SiO₂/largely crystalline HfO₂ with an oxide layer of 50% Al and 50% Ce, at 10.9×10¹⁴ cations/cm²", "family": "thinner and thicker dipole layers between amorphous silica and largely crystalline hafnia", "design": {"dopant": "Al", "codopant": "Ce", "share": 50, "cations": 12}, "added_cations_1e14_per_cm2": {"Al": 5.44, "Ce": 5.44}, "method": "Learned potentials made this structure. NEP89 quenched the two films, and PET-MAD relaxed them, and then, with every mass set to 25 u, melted the middle of the stack at 5000 K, held it at 3200 K for 4.5 ps, cooled it to 1400 K in 9 ps and then to 100 K, and relaxed it. r²SCAN at 500 eV (PAW, Γ point, dipole correction) then relaxed it for up to 12 steps, towards 0.12 eV/Å. Atoms tagged 0 stayed where the potentials put them, and those tagged 2 moved as one body. The undoped stacks' and crystalline oxides' values were calculated beforehand in the DFT code, with the same PAW files. A threshold shift is the vacuum step of a blank, which is the same stack with a layer of HfO₂, less this stack's. The blank's layer has as many cations as this one. What HSE06 adds to the blank is taken from a blank with eight. No cell was tested for whether bonds still join the silica to the hafnia.", "check_against_measurements": "At this dose the method failed its check. With La, Al and Y, mean shifts from the blank were 0.37 V off, where predicting no shift gives 0.29, though the three came out in the measured order. From the stack with no layer, which wasn't the check's zero, they were 0.20 V off. The measured values were interpolated or scaled from other doses, and the other elements and quantities are unchecked at this one. Measured with Al alone, in other stacks: +40 mV for each 10¹⁴/cm² (Suarez-Segovia et al., IEEE Electron Device Letters), and +0.12 V for 0.56 nm of its oxide (Zheng et al., IEEE Transactions on Electron Devices, 2022). No measured shift was compared for Ce.", "limits": "There is no silicon channel, gate metal or fixed charge, and the layer was put at the interface by hand. The potentials have no explicit long-range electrostatics. PET-MAD's energies favour large dipoles more than r²SCAN's do, so it probably exaggerates differences between layers. The slab's free faces can set its gap. The melt's height is fixed by an assumed volume for each oxide, which the added thickness mostly repeats.", "note": "This is one small glass. Its step scatters from glass to glass by 0.6 to 1.2 V, depending on the layer, so only the mean of many is a prediction. A state's shares are as the DFT code divides it among the atoms, and another division would give other shares.", "zero_of_the_shifts": "The blank only adds HfO₂ to HfO₂, which should shift nothing, yet its vacuum step lies 0.41 ± 0.05 V from that of the stack with no layer, for an unknown cause. So the zero of these shifts is unsure by about that much, and those from the blank were mostly more negative than the measured ones.", "threshold_shift_of_all_cells_V": {"mean": -0.475, "standard_error": 0.065, "cells": 122, "mean_from_the_stack_with_no_layer": -0.058}, "r2SCAN": {"vacuum_step_hafnia_less_silica_eV": 0.069, "slab_gap_eV": 1.67, "highest_filled_state_shares": {"O": 0.95, "Si": 0.0, "Hf": 0.04, "Al": 0.0, "Ce": 0.0}, "lowest_empty_state_shares": {"O": 0.03, "Si": 0.0, "Hf": 0.0, "Al": 0.0, "Ce": 0.97}, "threshold_shift_V": -1.992, "largest_force_left_eV_per_angstrom": 0.076, "dopants": {"Al": {"effective_coordination_number": 4.11, "oxygen_bond_angstrom": 1.79, "share_of_its_oxygens_on_Si": 0.16, "share_of_its_oxygens_on_Hf": 0.47}, "Ce": {"effective_coordination_number": 5.04, "oxygen_bond_angstrom": 2.213, "share_of_its_oxygens_on_Si": 0.2, "share_of_its_oxygens_on_Hf": 0.52}}, "Si_O_Si_bridges": 44, "oxygens_on_one_Si": 7, "O_O_bonds": 0}, "structure_from_the_learned_potentials": {"cell_angstrom": [10.5, 10.5, 30.0], "elements": "O O O O O O Si O Si Si Si O O O O O Si Si Si O O O O O O Si Si Si O O O Si O O O O Si O O O O Si O O O O Si Si O O Si Si O O Si O O O O O Si Si Si Si O O O Si O O O Si O O Hf O O Hf Hf Hf O O O Hf O O O O Hf O O O Hf O O Hf O O O O Hf O Hf O O Hf O O O O O O Hf Hf Hf O Hf Hf O O O Hf Hf O Hf O O O Hf O Hf O O O O O O O O Hf Hf O O Hf Al O Ce Al Ce Ce O O O O Al O O O Ce Ce Al O Ce Al O Al O O O O O O O O O O O", "tags": "010001100100101110101101100111011110100001101111011100001100000110101010222211121121122122122121222111221222211122111111122211121211212121222211111111111111111111111111111111111", "positions_angstrom": [[2.609, 7.785, 8.13], [10.04, 4.821, 9.753], [5.663, 5.964, 8.346], [4.306, 8.141, 6.181], [8.296, 1.01, 6.018], [3.933, 0.351, 17.206], [7.037, 0.954, 9.438], [8.242, 5.737, 7.342], [5.286, 4.387, 8.28], [2.485, 2.173, 12.715], [10.488, 8.053, 6.295], [6.395, 3.799, 7.271], [3.904, 5.128, 11.936], [2.153, 3.563, 5.561], [5.243, 3.616, 9.727], [1.378, 10.042, 9.027], [2.358, 4.774, 11.543], [8.825, 5.439, 5.855], [1.292, 8.4, 8.897], [3.838, 4.085, 7.618], [5.48, 1.052, 10.174], [2.001, 4.79, 19.257], [0.274, 1.742, 5.851], [7.96, 2.131, 9.978], [7.153, 8.93, 12.643], [6.728, 1.001, 6.348], [0.624, 3.317, 6.096], [4.269, 5.99, 13.317], [7.898, 6.652, 9.602], [9.968, 0.266, 10.791], [6.477, 1.127, 7.976], [5.372, 9.76, 9.82], [3.12, 1.896, 14.137], [9.501, 0.275, 13.552], [6.375, 2.712, 11.929], [6.797, 8.0, 7.365], [0.726, 3.798, 9.262], [1.538, 8.068, 5.777], [9.853, 0.628, 8.046], [2.889, 5.972, 6.106], [6.051, 10.086, 5.924], [0.575, 7.288, 11.813], [0.69, 2.213, 9.686], [4.785, 4.361, 5.201], [1.82, 3.622, 12.529], [2.087, 4.377, 9.972], [5.102, 2.519, 10.922], [0.248, 0.667, 9.405], [9.567, 6.902, 5.557], [1.423, 5.969, 11.973], [10.103, 1.022, 12.263], [8.892, 5.728, 10.509], [9.976, 4.324, 5.526], [4.895, 9.647, 8.246], [7.15, 6.618, 8.159], [6.222, 2.207, 5.364], [0.645, 8.123, 13.203], [1.065, 7.95, 10.418], [7.487, 4.775, 5.092], [0.604, 3.731, 7.65], [3.409, 4.463, 6.084], [5.507, 8.925, 6.927], [6.265, 3.812, 5.65], [7.91, 2.988, 11.406], [4.662, 9.097, 11.023], [0.049, 7.833, 7.947], [5.316, 9.786, 19.137], [2.859, 7.511, 6.546], [9.517, 6.785, 11.591], [9.984, 9.557, 5.946], [7.054, 9.864, 9.754], [9.77, 0.587, 6.439], [8.91, 3.558, 22.894], [1.917, 8.81, 22.901], [7.16, 10.223, 23.379], [3.66, 1.164, 24.908], [0.25, 2.117, 21.106], [5.339, 3.245, 20.81], [1.9, 3.412, 20.75], [5.412, 2.31, 24.482], [0.149, 9.923, 21.25], [5.479, 7.107, 19.199], [3.666, 8.855, 24.859], [0.244, 0.697, 19.66], [7.174, 0.679, 17.298], [1.913, 6.088, 23.091], [7.163, 6.414, 24.903], [1.921, 10.02, 19.248], [7.162, 4.973, 23.378], [1.913, 3.56, 22.896], [7.122, 7.381, 21.085], [5.415, 3.556, 22.895], [3.661, 10.222, 23.382], [3.598, 7.399, 20.817], [8.912, 8.807, 22.897], [7.054, 5.834, 19.619], [0.163, 6.414, 24.905], [5.41, 0.836, 23.093], [7.162, 1.165, 24.904], [8.218, 4.116, 19.19], [0.304, 6.046, 19.203], [5.364, 1.882, 19.245], [8.911, 2.311, 24.479], [3.663, 3.605, 24.853], [3.64, 4.669, 21.244], [1.914, 7.559, 24.483], [1.912, 0.837, 23.093], [0.161, 1.165, 24.906], [3.664, 6.412, 24.904], [3.504, 2.134, 20.833], [0.357, 7.416, 20.796], [1.654, 2.155, 18.933], [0.162, 10.224, 23.382], [3.662, 4.973, 23.377], [8.937, 8.357, 20.816], [10.272, 7.364, 17.513], [3.779, 5.906, 19.29], [3.729, 0.66, 19.369], [7.145, 4.695, 21.322], [9.171, 9.515, 19.076], [6.449, 10.198, 14.92], [5.413, 7.56, 24.479], [1.912, 2.31, 24.481], [0.161, 8.856, 24.857], [5.414, 8.485, 20.742], [3.711, 9.958, 21.17], [7.173, 2.168, 21.091], [8.912, 0.834, 23.091], [1.991, 8.604, 20.725], [5.41, 8.808, 22.894], [5.774, 9.763, 16.748], [7.222, 9.838, 21.195], [5.413, 6.085, 23.089], [7.119, 8.34, 17.352], [7.16, 8.856, 24.854], [9.125, 1.771, 19.207], [7.162, 3.607, 24.855], [4.932, 8.198, 15.73], [0.159, 3.607, 24.852], [0.162, 4.975, 23.378], [8.913, 7.56, 24.482], [8.913, 6.086, 23.091], [0.046, 4.695, 21.016], [8.926, 3.226, 20.819], [2.119, 8.129, 14.411], [3.691, 2.174, 11.574], [7.201, 0.709, 19.443], [1.42, 7.692, 17.006], [8.672, 8.589, 13.942], [5.142, 8.958, 13.388], [1.542, 9.093, 15.954], [4.074, 5.773, 17.272], [1.997, 6.666, 15.667], [1.214, 1.182, 12.46], [8.89, 8.502, 17.527], [4.149, 5.096, 14.659], [5.36, 4.583, 19.364], [9.192, 9.552, 16.095], [8.778, 1.134, 15.8], [2.39, 0.645, 15.702], [1.055, 3.114, 17.458], [7.987, 7.065, 15.022], [6.077, 6.455, 16.04], [2.992, 5.179, 15.994], [10.36, 4.435, 17.782], [8.611, 4.237, 17.483], [7.997, 4.58, 11.231], [3.298, 7.296, 13.337], [8.385, 3.088, 16.201], [2.027, 7.287, 18.676], [5.72, 6.686, 13.426], [0.428, 1.61, 16.602], [7.388, 5.522, 17.393], [2.284, 3.665, 16.41], [3.153, 9.671, 14.137], [8.869, 6.766, 19.466], [9.182, 2.411, 12.213]]}, "structure_after_r2SCAN": {"cell_angstrom": [10.5, 10.5, 30.0], "elements": "O O O O O O Si O Si Si Si O O O O O Si Si Si O O O O O O Si Si Si O O O Si O O O O Si O O O O Si O O O O Si Si O O Si Si O O Si O O O O O Si Si Si Si O O O Si O O O Si O O Hf O O Hf Hf Hf O O O Hf O O O O Hf O O O Hf O O Hf O O O O Hf O Hf O O Hf O O O O O O Hf Hf Hf O Hf Hf O O O Hf Hf O Hf O O O Hf O Hf O O O O O O O O Hf Hf O O Hf Al O Ce Al Ce Ce O O O O Al O O O Ce Ce Al O Ce Al O Al O O O O O O O O O O O", "tags": "010001100100101110101101100111011110100001101111011100001100000110101010222211121121122122122121222111221222211122111111122211121211212121222211111111111111111111111111111111111", "positions_angstrom": [[2.609, 7.785, 8.13], [9.973, 4.742, 9.736], [5.663, 5.964, 8.346], [4.306, 8.141, 6.181], [8.296, 1.01, 6.018], [3.867, 0.005, 16.954], [7.028, 0.935, 9.437], [8.242, 5.737, 7.342], [5.286, 4.387, 8.28], [2.447, 2.027, 12.612], [10.488, 8.053, 6.295], [6.395, 3.799, 7.271], [3.885, 4.946, 11.737], [2.153, 3.563, 5.561], [5.26, 3.571, 9.693], [1.373, 10.017, 9.04], [2.32, 4.623, 11.457], [8.825, 5.439, 5.855], [1.294, 8.381, 8.897], [3.838, 4.085, 7.618], [5.464, 1.012, 10.153], [1.93, 4.324, 18.936], [0.274, 1.742, 5.851], [7.928, 2.124, 9.98], [7.154, 8.644, 12.451], [6.728, 1.001, 6.348], [0.624, 3.317, 6.096], [4.26, 5.759, 13.137], [7.871, 6.591, 9.61], [9.889, 0.185, 10.733], [6.477, 1.127, 7.976], [5.365, 9.747, 9.812], [3.171, 1.668, 13.96], [9.42, 0.045, 13.434], [6.303, 2.653, 11.923], [6.797, 8.0, 7.365], [0.668, 3.738, 9.25], [1.538, 8.068, 5.777], [9.853, 0.628, 8.046], [2.889, 5.972, 6.106], [6.051, 10.086, 5.924], [0.594, 7.162, 11.753], [0.639, 2.167, 9.695], [4.785, 4.361, 5.201], [1.795, 3.49, 12.471], [2.053, 4.29, 9.886], [5.047, 2.482, 10.882], [0.225, 0.623, 9.407], [9.567, 6.902, 5.557], [1.362, 5.798, 11.879], [10.02, 0.892, 12.224], [8.847, 5.651, 10.512], [9.976, 4.324, 5.526], [4.895, 9.647, 8.246], [7.15, 6.618, 8.159], [6.222, 2.207, 5.364], [0.667, 7.966, 13.14], [1.094, 7.869, 10.393], [7.487, 4.775, 5.092], [0.604, 3.731, 7.65], [3.409, 4.463, 6.084], [5.507, 8.925, 6.927], [6.265, 3.812, 5.65], [7.855, 2.926, 11.438], [4.61, 9.03, 10.947], [0.049, 7.833, 7.947], [5.24, 9.328, 18.817], [2.859, 7.511, 6.546], [9.516, 6.719, 11.551], [9.984, 9.557, 5.946], [7.05, 9.847, 9.745], [9.77, 0.587, 6.439], [8.835, 3.063, 22.58], [1.842, 8.314, 22.587], [7.086, 9.727, 23.065], [3.586, 0.668, 24.594], [0.182, 1.645, 20.8], [5.282, 2.781, 20.502], [1.831, 2.942, 20.443], [5.337, 1.815, 24.168], [0.072, 9.447, 20.936], [5.405, 6.651, 18.895], [3.591, 8.359, 24.545], [0.175, 0.241, 19.365], [7.068, 0.31, 17.025], [1.839, 5.592, 22.777], [7.088, 5.918, 24.589], [1.852, 9.572, 18.949], [7.087, 4.477, 23.064], [1.838, 3.064, 22.583], [7.045, 6.899, 20.786], [5.341, 3.061, 22.581], [3.587, 9.727, 23.069], [3.53, 6.925, 20.54], [8.837, 8.312, 22.583], [6.976, 5.374, 19.322], [0.089, 5.918, 24.592], [5.336, 0.34, 22.78], [7.088, 0.669, 24.59], [8.093, 3.615, 18.859], [0.24, 5.604, 18.938], [5.302, 1.414, 18.983], [8.837, 1.815, 24.165], [3.589, 3.11, 24.539], [3.568, 4.193, 20.922], [1.84, 7.063, 24.169], [1.838, 0.342, 22.779], [0.087, 0.67, 24.592], [3.59, 5.916, 24.59], [3.418, 1.664, 20.543], [0.291, 6.949, 20.521], [1.581, 1.716, 18.615], [0.088, 9.728, 23.068], [3.588, 4.477, 23.064], [8.864, 7.874, 20.524], [10.199, 6.967, 17.245], [3.712, 5.442, 19.028], [3.657, 0.206, 19.101], [7.074, 4.204, 21.004], [9.082, 9.061, 18.794], [6.34, 9.854, 14.703], [5.338, 7.064, 24.165], [1.838, 1.814, 24.167], [0.087, 8.36, 24.543], [5.344, 8.012, 20.439], [3.649, 9.48, 20.86], [7.126, 1.693, 20.797], [8.838, 0.339, 22.777], [1.923, 8.139, 20.426], [5.336, 8.312, 22.581], [5.66, 9.381, 16.551], [7.14, 9.346, 20.892], [5.338, 5.589, 22.775], [7.038, 7.969, 17.1], [7.085, 8.36, 24.54], [9.072, 1.31, 18.864], [7.088, 3.111, 24.542], [4.808, 7.856, 15.527], [0.085, 3.111, 24.539], [0.088, 4.479, 23.065], [8.838, 7.064, 24.168], [8.839, 5.591, 22.778], [-0.028, 4.223, 20.686], [8.86, 2.769, 20.495], [2.149, 7.873, 14.296], [3.598, 2.08, 11.405], [7.148, 0.244, 19.19], [1.351, 7.326, 16.796], [8.68, 8.255, 13.748], [5.158, 8.698, 13.225], [1.543, 8.766, 15.827], [4.032, 5.368, 16.997], [1.95, 6.334, 15.439], [1.133, 1.07, 12.407], [8.811, 8.093, 17.239], [4.089, 4.786, 14.407], [5.288, 4.12, 19.052], [9.141, 9.179, 15.851], [8.691, 0.807, 15.643], [2.328, 0.356, 15.469], [0.993, 2.759, 17.206], [7.926, 6.755, 14.814], [6.006, 6.107, 15.82], [2.926, 4.831, 15.738], [10.265, 4.034, 17.503], [8.529, 3.857, 17.183], [7.978, 4.519, 11.284], [3.294, 7.061, 13.175], [8.275, 2.792, 15.841], [1.962, 6.848, 18.428], [5.722, 6.399, 13.236], [0.342, 1.291, 16.302], [7.353, 5.173, 17.139], [2.191, 3.323, 16.126], [3.088, 9.444, 13.972], [8.809, 6.279, 19.197], [9.104, 2.286, 12.233]]}, "run_times": ["melt and quench of 2 cells with the learned potential PET-MAD, 64 runs (177 atoms): 2,208 to 4,843 s each on 4 vCPUs (AMD EPYC, Intel Xeon).", "r²SCAN relaxation, 127 runs (177 atoms): 506 to 12,526 s each on 16 vCPUs (AMD EPYC, Intel Xeon).", "HSE06 single point, 4 runs (177 atoms): 598 to 713 s each on 16 vCPUs (AMD EPYC).", "r²SCAN relaxation, with no result as it passed its time limit: 21,604 s on 16 vCPUs (AMD EPYC)."]}